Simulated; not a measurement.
{"formula": "RhIr2B2", "space_group": "P2_1/m", "property": "Bader charges", "method": {"name": "r²SCAN, with Bader's analysis of the density", "program": "our DFT code", "known_error": "In our tests on over 100 crystals, our DFT code's and VASP's mean charges of an element differed by 0.01 e in the median, and by about 0.3 e at most, in perchlorates, where our DFT code's match a calculation with all the electrons."}, "notes": ["Sites are numbered by element in the order of the structure's list, and are given only where an element's atoms differ by 0.05 e or more.", "A Bader charge is not an oxidation state: in a salt it's usually smaller, and in an alloy it also counts how the atoms share the space.", "Our own script averages the atoms' charges, and gives any maximum of the density on a bond between two like atoms of a non-metal or metalloid to those atoms.", "Electrons between the atoms, as in an electride, count as an atom's unless the density has a maximum there.", "The values leave out spin–orbit coupling."], "values": {"mean_charges_e": {"Rh": -0.03, "Ir": -0.26, "B": 0.28}, "charges_of_unlike_sites_e": {"Ir1": -0.38, "Ir2": -0.15, "B1": 0.36, "B2": 0.2}, "mean_basin_volumes_Å3": {"Rh": 14.9, "Ir": 15.1, "B": 6.0}}, "structure": {"cell": {"a": 4.114, "b": 3.535, "c": 7.96, "beta": 99.6}, "sites": [["Rh", "2e", 0.2303, 0.25, 0.4629], ["Ir", "2e", 0.5386, 0.25, 0.7954], ["Ir", "2e", 0.9389, 0.25, 0.1423], ["B", "2e", 0.4003, 0.25, 0.0473], ["B", "2e", 0.9971, 0.25, 0.6795]], "relaxed_in": "r²SCAN", "starting_structure": "a calculated one from the Alexandria database"}, "ground_state": {"method": "r²SCAN", "program": "our DFT code", "energy_above_hull_meV_per_atom": 91, "magnetic_order": "none"}, "run_times": {"this_property": ["Our DFT code, r²SCAN single point with Bader charges (10 atoms, 792 k-points): 23 s on 16 vCPUs (Intel Xeon)."]}}